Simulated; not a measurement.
{"formula": "RbTlTcBr6", "space_group": "C2/c", "property": "band gap", "method": {"name": "HSE06, without phonons or spin–orbit coupling", "program": "dft", "known_error": "In our one test on a magnet of a 4d or 5d metal HSE06's gap was about 2 eV wider than the measured one, and in 44 magnetic insulators of 3d metals it missed by 0.7 eV on average."}, "notes": ["Whether the gap is direct is judged in the zone of the magnetic cell, which is twice as large as the crystal's primitive cell and folds its bands.", "Spin–orbit coupling, which is left out, may change this gap.", "The remaining notes are on the crystal's structure and ground state.", "r²SCAN+rVV10 can choose the wrong magnetic order, or give one to a crystal that really has none."], "values": {"band_gap_eV": 2.46, "gap_type": "indirect, but nearly direct", "least_direct_gap_eV": 2.47, "band_gap_with_spin_orbit_eV": null}, "structure": {"cell": {"a": 7.505, "b": 14.271, "c": 12.023, "beta": 91.87}, "sites": [["Rb", "4a", 0, 0, 0], ["Tl", "4e", 0, 0.3509, 0.25], ["Tc", "4e", 0, 0.6761, 0.25], ["Br", "8f", 0.1157, 0.4493, 0.6241], ["Br", "8f", 0.1235, 0.2008, 0.6239], ["Br", "8f", 0.2113, 0.1779, 0.137]], "relaxed_in": "r²SCAN+rVV10", "starting_structure": "a calculated one from the Alexandria database"}, "ground_state": {"method": "r²SCAN+rVV10", "program": "dft", "energy_above_hull_meV_per_atom": 105, "band_gap_eV": 1.68, "band_gap_with_spin_orbit_eV": 1.61, "magnetic_order": "antiferromagnetic"}, "notes_on_the_results": {"notes": ["HSE06 with spin–orbit coupling isn't set up here for magnets. The change that the coupling makes in r²SCAN+rVV10 would leave a gap of 2.39 eV, but what it does to this partly filled shell there needn't hold in HSE06.", "The remaining notes are on the crystal's structure and ground state.", "The crystal's relaxation began in space group P-31c with 18 atoms in the primitive cell, and didn't keep that symmetry."]}, "run_times": {"this_property": ["HSE06 single point with band energies (36 atoms, 4 k-points, bands at 11 k-points, spin-polarised): 2.9 min on 32 vCPUs (Intel Xeon)."]}}